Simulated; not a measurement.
{"series": "cyclo[CCHCHCH(O)CHCH]* + O* → cyclo[CCCHCH(O)CHCH]* + OH*, on the clean faces of conductors", "what_changes": "the face", "about": "These values are gathered from the members' own records, and the series may have further members that aren't given here. A pair of members is compared in the methods that have both. The methods disagree on it if two put it in opposite orders, each by more than any stated margin, and it's otherwise too close to tell if one is within that margin. Signs are counted likewise. A percentage is null where the mean size is within the margin. Agreement between methods doesn't show that they're right.", "quantities": [{"quantity": "the reaction's energy, in eV", "methods_and_checks": ["Plane-wave PAW DFT. rev-vdW-DF2 made the structures and vibrations, from starts that learned potentials proposed, and r²SCAN+rVV10, optB88-vdW and RPBE are single points on those structures. optB88-vdW is close kin to rev-vdW-DF2, so their agreement shows little, and RPBE has no dispersion, so it binds large fragments too weakly. A star marks what is adsorbed. Each fragment is alone in its cell on a clean face, where a film that grows is crowded and rough. Energies are electronic, with no zero-point energy unless they say so. Against 9 binding energies of H, O and small molecules on Ru, Rh and Ir, derived from measurements, the mean absolute error was 0.33 eV (29% of the mean size) in rev-vdW-DF2, 0.49 (43%) in r²SCAN+rVV10, 0.33 (29%) in optB88-vdW and 0.29 (25%) in RPBE. In rev-vdW-DF2, all of them were too strong. RPBE's error is mostly that of NH₃ and two alkanes, which it binds too weakly or not at all. In rev-vdW-DF2, 7 differences between them of over 0.2 eV (0.61 on average) were 25% off, and 100% had the right sign. So rev-vdW-DF2 missed our pass mark (0.2 eV and 25%, with differences under 50% off and 85% right in sign). Trends between faces are barely tested. No measured case had a halogen, a precursor or a large ligand, or was on Mo or a compound."], "members": [{"member": "Ir(100)", "rev-vdW-DF2": -0.05, "r²SCAN+rVV10": -0.06, "optB88-vdW": -0.02, "RPBE": -0.15}, {"member": "Mo(110)", "rev-vdW-DF2": 0.53, "r²SCAN+rVV10": 0.5, "optB88-vdW": 0.56, "RPBE": 0.53}, {"member": "Ru(10-15)", "rev-vdW-DF2": 0.3, "r²SCAN+rVV10": 0.29, "optB88-vdW": 0.39, "RPBE": 0.4}], "agreement": {"margin": 0.05, "all methods but RPBE": {"on_each_member's_sign": {"agree": 2, "disagree": 0, "too_close_to_tell": 1}, "on_each_pair's_order": {"agree": 3, "disagree": 0}}, "all methods": {"on_each_member's_sign": {"agree": 2, "disagree": 0, "too_close_to_tell": 1}, "on_each_pair's_order": {"agree": 3, "disagree": 0}}, "r²SCAN+rVV10 against rev-vdW-DF2": {"on_each_member's_sign": {"agree": 2, "disagree": 0, "too_close_to_tell": 1}, "on_each_pair's_order": {"agree": 3, "disagree": 0}, "mean_difference": -0.0167, "mean_absolute_difference_as_percent_of_the_mean_size": 5.7, "mean_absolute_difference_in_changes_between_members_as_percent_of_their_mean_size": 3.4}, "optB88-vdW against rev-vdW-DF2": {"on_each_member's_sign": {"agree": 2, "disagree": 0, "too_close_to_tell": 1}, "on_each_pair's_order": {"agree": 3, "disagree": 0}, "mean_difference": 0.05, "mean_absolute_difference_as_percent_of_the_mean_size": 17.0, "mean_absolute_difference_in_changes_between_members_as_percent_of_their_mean_size": 10.3}, "RPBE against rev-vdW-DF2": {"on_each_member's_sign": {"agree": 2, "disagree": 0, "too_close_to_tell": 1}, "on_each_pair's_order": {"agree": 3, "disagree": 0}, "mean_difference": 0.0, "mean_absolute_difference_as_percent_of_the_mean_size": 22.7, "mean_absolute_difference_in_changes_between_members_as_percent_of_their_mean_size": 34.5}}}, {"quantity": "the barrier, as the rise from the reactants to the highest of them, the top and the products, in eV", "methods_and_checks": ["Plane-wave PAW DFT. rev-vdW-DF2 made the structures and vibrations, from starts that learned potentials proposed, and r²SCAN+rVV10, optB88-vdW and RPBE are single points on those structures. optB88-vdW is close kin to rev-vdW-DF2, so their agreement shows little, and RPBE has no dispersion, so it binds large fragments too weakly. A star marks what is adsorbed. Each fragment is alone in its cell on a clean face, where a film that grows is crowded and rough. Energies are electronic, with no zero-point energy unless they say so. Against 15 barriers of small molecules on Ru, Rh, Ir and NiAl, derived from measurements (three are those of functionals that match molecular beams, one of them RPBE), the mean absolute error was 0.41 eV (46% of the mean size) in rev-vdW-DF2, 0.50 (55%) in r²SCAN+rVV10, 0.35 (39%) in optB88-vdW and 0.16 (18%) in RPBE. On average rev-vdW-DF2 put the 7 from the gas 0.56 eV (77%) too low, the 5 splittings on the surface 0.29 eV (31%) too low and the 3 recombinations 0.28 eV (22%) too high. In rev-vdW-DF2, 29 differences between them of over 0.2 eV (0.87 on average) were 58% off, and 86% had the right sign. So rev-vdW-DF2 missed our pass mark (0.2 eV and 25%, with differences under 50% off and 85% right in sign). RPBE met it. Trends between faces are barely tested. No measured case had a halogen, a precursor or a large ligand, or was on Mo or a silicide."], "members": [{"member": "Ir(100)", "rev-vdW-DF2": 1.29, "r²SCAN+rVV10": 1.3, "optB88-vdW": 1.34, "RPBE": 1.38}, {"member": "Mo(110)", "rev-vdW-DF2": 1.41, "r²SCAN+rVV10": 1.48, "optB88-vdW": 1.47, "RPBE": 1.46}, {"member": "Ru(10-15)", "rev-vdW-DF2": 1.58, "r²SCAN+rVV10": 1.66, "optB88-vdW": 1.66, "RPBE": 1.74}], "agreement": {"margin": 0.05, "all methods but RPBE": {"on_each_member's_sign": {"agree": 3, "disagree": 0}, "on_each_pair's_order": {"agree": 3, "disagree": 0}}, "all methods": {"on_each_member's_sign": {"agree": 3, "disagree": 0}, "on_each_pair's_order": {"agree": 3, "disagree": 0}}, "r²SCAN+rVV10 against rev-vdW-DF2": {"on_each_member's_sign": {"agree": 3, "disagree": 0}, "on_each_pair's_order": {"agree": 3, "disagree": 0}, "mean_difference": 0.0533, "mean_absolute_difference_as_percent_of_the_mean_size": 3.7, "mean_absolute_difference_in_changes_between_members_as_percent_of_their_mean_size": 24.1}, "optB88-vdW against rev-vdW-DF2": {"on_each_member's_sign": {"agree": 3, "disagree": 0}, "on_each_pair's_order": {"agree": 3, "disagree": 0}, "mean_difference": 0.0633, "mean_absolute_difference_as_percent_of_the_mean_size": 4.4, "mean_absolute_difference_in_changes_between_members_as_percent_of_their_mean_size": 10.3}, "RPBE against rev-vdW-DF2": {"on_each_member's_sign": {"agree": 3, "disagree": 0}, "on_each_pair's_order": {"agree": 3, "disagree": 0}, "mean_difference": 0.1, "mean_absolute_difference_as_percent_of_the_mean_size": 7.0, "mean_absolute_difference_in_changes_between_members_as_percent_of_their_mean_size": 37.9}}}]}